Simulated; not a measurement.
{"formula": "La2MgVO6", "space_group": "P2_1/c", "property": "lattice thermal conductivity", "of": {"temperature_K": 300}, "method": {"name": "the phonons' Boltzmann equation with three-phonon, four-phonon and isotope scattering but none by spins, and wave-like tunnelling between branches, on forces from r²SCAN+U", "program": "The DFT code, phono3py 4.13 and FourPhonon 1.3, with our own scripts for the force constants", "known_error": "Our test against measurement left out runs that failed such a check."}, "notes": ["The crystal is taken as perfectly ordered, and any mixing of its elements on one kind of site, as in a solid solution, would usually lower the conductivity, and greatly if their masses differ widely.", "Wavevectors q are in the reciprocal axes of the conventional cell.", "The remaining notes are on the crystal's structure and ground state.", "r²SCAN+U can choose the wrong magnetic order, or give one to a crystal that really has none.", "A U can give moments to a compound with one d electron that really has none, as it does the metal SrVO₃, and VO₂, whose ions really pair."], "caution": "Some of these results are doubtful; see the notes after them.", "structure": {"cell": {"a": 5.573, "b": 5.597, "c": 9.496, "beta": 125.87}, "sites": [["La", "4e", 0.2402, 0.0293, 0.7498], ["Mg", "2a", 0, 0, 0], ["V", "2d", 0.5, 0, 0.5], ["O", "4e", 0.1859, 0.214, 0.4606], ["O", "4e", 0.2448, 0.7242, 0.4586], ["O", "4e", 0.3351, 0.0117, 0.2626]], "relaxed_in": "r²SCAN+U (U = 1 eV on V)", "starting_structure": "a calculated one from the Alexandria database"}, "values": {"conductivity_W_per_m_K": null}, "ground_state": {"method": "r²SCAN+U", "program": "dft", "energy_above_hull_meV_per_atom": 0, "magnetic_order": "antiferromagnetic"}, "notes_on_the_results": {"notes": ["Those differ slightly, which adds to the error of any difference between the runs, and can by itself fail a check.", "The conductivity isn't settled, since the fitted force constants miss the cubic forces by 31.3%, where the limit is 25%. That is a failure of the fit, which in a magnet or a metal can come of the electrons changing their state as the atoms move.", "The solution itself came to 4.11 W/(m K), as a mean over directions. That and the figures below may be far off, and count as no values. The force constants were fitted to the forces in 36 randomly displaced supercells, with Born charges found by perturbation theory with PBEsol+U, on the crystal as relaxed in that, with a U of 2.4 eV on V.", "By direction, the solution came to 4.69 W/(m K) along a, 3.56 along b and 4.35 along c, and its principal values are 3.56, 4.08 and 4.69. The lowest lies along b.", "The forces are those of the antiferromagnetic state that was calculated, at 0 K. Its spins or orbitals then have less symmetry than the crystal, so the fit averages the force constants over their domains, and misses the harmonic forces by 1.4%. Heat that the spins carry is left out, and so is their scattering of phonons. That scattering would lower the lattice's part, above all where the spins are disordered. In our test at 300 K, MnF₂, MnO and MnTe, and NiO and Fe₂O₃ with a U, came out at 0.7 to 1.4 times their measured conductivities, but Cr₂O₃ at 3.4 times.", "The heat capacity is 2.74 MJ/(m³ K). In displacements as large as classical thermal motion's, the cubic forces are 14% of the harmonic ones. The strongest bonds set that figure, which says little of a loosely held atom. Over all the modes, most of which carry little heat, the phonons' widths are on average 2.9% of their frequencies. Four-phonon collisions make 5% of the scattering of those that carry the heat.", "Half of the heat is carried by phonons below 55 cm⁻¹, and nine tenths below 341, in a spectrum that reaches 722. Half is carried by free paths of over 44 nm, in modes that hold 0.35% of the heat capacity. Half is carried by phonons that are faster than 3.1 km/s, and half by those that live longer than 14 ps. These medians follow whichever modes still carry the heat, so more scattering can raise them.", "By frequency, in steps of 50 cm⁻¹ from zero, the shares of the heat are 34, 44, 4, 2, 3, 1, 2, 3 and 2%, with 4% above 450. By branch, counted from the lowest at each wavevector, the first 6 carry 20, 29, 24, 1, 3 and 2%, and the other 54 together 22%.", "These are the 8 modes with the largest shares of the heat on this mesh of 405 wavevectors, each with its number of equivalent wavevectors, its frequency, speed and lifetime, and their joint share: branch 3 at q = (1/9, 0, −1/5), ×2, 52 cm⁻¹, 6.3 km/s, 31 ps, 5.6%; branch 3 at q = (1/9, 0, 0), ×2, 55 cm⁻¹, 6.2 km/s, 28 ps, 5.0%; branch 3 at q = (1/9, 1/9, −1/5), ×4, 62 cm⁻¹, 5.5 km/s, 15 ps, 3.3%; branch 3 at q = (1/9, 1/9, 0), ×4, 65 cm⁻¹, 5.2 km/s, 15 ps, 3.1%; branch 2 at q = (0, 1/9, 0), ×2, 25 cm⁻¹, 3.6 km/s, 55 ps, 2.8%; branch 2 at q = (1/9, 0, −1/5), ×2, 29 cm⁻¹, 3.6 km/s, 42 ps, 2.4%; branch 2 at q = (1/9, 1/9, −1/5), ×4, 37 cm⁻¹, 3.4 km/s, 29 ps, 2.4%; branch 1 at q = (0, 1/9, 0), ×2, 23 cm⁻¹, 3.5 km/s, 49 ps, 2.3%. The modes nearest Γ also stand for the longer waves that the mesh misses, so their shares, and those of the lowest frequencies, depend on the mesh.", "It would be 5% higher without four-phonon scattering, the same with one isotope of each element, and 1% lower by relaxation times, which treat every collision as resisting the flow. Tunnelling between modes gives 14% of it, or 0.59 W/(m K), which is left out of the shares of the heat above. Our own correction for the longest sound waves, which phono3py's mesh samples poorly, gives 16% of the conductivity. In grains of 100 nm, whose walls scatter every phonon, it is 2.88 W/(m K), or 70% as much. That includes 0.59 W/(m K) of tunnelling, which was calculated again with the walls' scattering added to the modes' widths. Of the heat in those grains, tunnelling aside, half is carried below 68 cm⁻¹ and nine tenths below 396, and the lowest three branches carry 59%. With tunnelling, the conductivity within such a grain is 3.06 W/(m K) along a, 2.56 along b and 3.03 along c. Tunnelling isn't calculated again for the mean values without four-phonon scattering and with one isotope of each element, but is held at 0.59 W/(m K).", "By the fitted force constants, the lowest optical mode at Γ is 77 cm⁻¹, moving the atoms mostly along b, with 85% of its kinetic energy on La and 15% on O; and the lowest mode of the waves that double the cell, at q = (0, 0, 1/2), is 60 cm⁻¹, moving the atoms mostly along b, with 79% of its kinetic energy on La and 14% on O. A mode can be low because its atoms are heavy, so these shares needn't show which atom is held most loosely.", "A separate calculation of its harmonic spectrum, by frozen waves, found no imaginary mode at its own wavevectors."]}, "run_times": {"this_property": ["Drawing of randomly displaced supercells: 3 s on 4 vCPUs (Intel Xeon).", "r²SCAN+U single point, 39 runs (spin-polarised): from 69 s (120 atoms, 4 k-points) to 23 min (200 atoms, 4 k-points) on 16 vCPUs, summing to 3.9 h.", "r²SCAN+U single point (160 atoms, 4 k-points, spin-polarised): 50 min on 32 vCPUs (Intel Xeon).", "PBEsol+U single point, 3 runs (40 atoms, spin-polarised): from 11 s (16 k-points) to 30 s (90 k-points) on 16 vCPUs, summing to 54 s.", "PBEsol+U search for the lowest filling of the orbitals (40 atoms, 8 k-points, spin-polarised, light settings): 5.2 min on 4 vCPUs (Intel Xeon).", "PBEsol+U relaxation (40 atoms, 16 k-points, spin-polarised, 7 steps): 48 s on 16 vCPUs (Intel Xeon).", "PBEsol+U single point with band energies, 2 runs (40 atoms, 90 k-points, spin-polarised): 37 s (bands at 34 k-points) and 4.6 min (bands at 93 k-points) on 16 vCPUs.", "PBEsol+U DFPT permittivity and Born charges with their ground state (40 atoms, 48 k-points, further k-points of its own for the field's response, spin-polarised): 2.4 min on 16 vCPUs (AMD EPYC).", "phono3py and FourPhonon, phonon Boltzmann transport with three-phonon scattering and randomly sampled four-phonon processes, after a fit of force constants to given forces (20 atoms, 405 three-phonon q-points): 7.2 min on 16 vCPUs (AMD EPYC).", "Together these used 95 vCPU-hours."]}}